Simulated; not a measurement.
{"formula": "MgPtSn", "space_group": "Pnma", "property": "optical response and colour of a metal", "method": {"name": "r²SCAN", "program": "dft", "known_error": "In our tests on 21 metals, its reflectance near 633 nm missed the measured one by 4 percentage points in the median, but by 19 to 28 in copper, TiN and AuAl₂, and in an earlier test by 38 in VN."}, "notes": ["The spectrum is that of independent particles, without local fields or spin–orbit coupling. The free electrons' damping isn't calculated, but taken as 0.1 eV. The transitions between bands are smeared by 0.1 eV, and their lifetimes, which would smooth peaks and dips, are left out.", "A reflectance is a flat surface's at normal incidence, and the colour is that of its mirror reflection in daylight. They and ε are means over polarisations. The film is free-standing and has that mean ε, and the sunlight is AM1.5G. The sphere is far smaller than the wavelength, and a value for a range is a mean over photon energy.", "The lowest plasmon is taken as the first energy at which ε₁ rises through zero with an ε₂ under 2, or under 5 if that zero is sharp. The strongest peak of energy loss can lie far higher. Over 8 eV ε₁ often grazes zero, so the plasmon can be many eV wide, and another zero could have counted. Its energy hasn't been tested against measurement."], "caution": "The crystal's structure or ground state is in some doubt; see the notes after the results.", "values": {"unscreened_plasma_energy_of_free_electrons_eV": 4.57, "least_unscreened_plasma_energy_over_polarisations_eV": 3.77, "polarisation_of_plasmon_and_onset": "along b", "lowest_plasmon_eV": 15.41, "interband_onset_eV": null, "reflectance_percent": {"450 nm": 51, "550 nm": 50, "633 nm": 55, "650 nm": 57}, "permittivity_at_633_nm": {"ε1": -3.7, "ε2": 15}, "interband_ε2": {"0.5 eV": 63, "0.75 eV": 64, "1 eV": 36, "1.25 eV": 27, "1.5 eV": 22, "2 eV": 15, "3 eV": 15, "5 eV": 6.1}, "plasmonic_quality_−ε1/ε2_at_633_nm": 0.24, "colour_CIELAB": {"L*": 77, "a*": 3, "b*": 0, "C*": 3}, "sunlight_absorbed_by_an_opaque_piece_percent": 39, "daylight_through_a_10_nm_film_percent": 29, "width_of_hyperbolic_range_eV": 0.0, "absorption_of_a_small_sphere_in_water_um2_per_um3": {"400 to 700 nm": 17, "700 to 1350 nm": 5.2}, "mean_interband_ε2_from_800_to_2500_nm": 41}, "structure": {"cell": {"a": 6.742, "b": 4.039, "c": 8.621}, "sites": [["Mg", "4c", -0.0197, 0.25, 0.1778], ["Pt", "4c", 0.2206, 0.25, 0.6486], ["Sn", "4c", 0.3283, 0.25, 0.9451]], "relaxed_in": "r²SCAN", "starting_structure": "a guess, made by putting other elements into a known structure and scaling its cell"}, "ground_state": {"method": "r²SCAN", "program": "dft", "energy_above_hull_meV_per_atom": 92, "magnetic_order": "none"}, "notes_on_the_results": {"notes": ["The free electrons' plasma energy is 4.57 eV (4.5 along a, 5.3 along b and 3.8 along c). The plasmon is given for light polarised along b, where the crystal conducts best. With the transitions between bands, the lowest plasmon lies at 15.41 eV, where that polarisation's ε₁ rises through zero and ε₂, with the free electrons' part, is 0.82.", "Up to 8 eV, the mean ε₂ of the transitions between bands has a local peak of 61 at 0.6 eV. For light polarised along b, the ε₂ of the transitions between bands is already over 1 at 0.3 eV, the lowest energy that is looked at, so no onset is given. A clear window, in which it stays under 1 just above the plasmon, is looked for only where the plasmon lies under 5 eV.", "At 633 nm, by axis, ε is −7.3 + 18i along a, −4.3 + 10i along b and 0.31 + 17i along c. Depending on the polarisation, it reflects 61% along a, 53% along b and 51% along c, a contrast of 10 points.", "The absorption of a small sphere of it in water has no strong, clear peak between 0.5 and 5 eV, but rises to 79 μm² per μm³ by 5 eV. The sphere's plasmon needs ε₁ near −3.5 and a small ε₂.", "From 1.90 eV to 2.92 eV, ε₁ is negative for one polarisation and positive for another, and that is the widest of several such stretches. But to count as hyperbolic it has to be larger in size than ε₂ in both, and no such range is 0.05 eV wide. Within that stretch it comes nearest at 2.64 eV, where ε is −4.9 + 16i along a, −0.43 + 12i along b and 3.3 + 17i along c.", "The remaining notes are on the crystal's structure and ground state.", "The crystal's relaxation moved far from the starting structure.", "The crystal lies 92 meV per atom above another structure of this formula, one from OQMD in space group F-43m."]}, "run_times": {"this_property": ["r²SCAN single point with independent-particle optics (12 atoms, 270 k-points, 135-point k-mesh for the optics, 174 bands, k·p interpolation between the k-points): 4.0 min on 4 vCPUs (Intel Xeon)."]}}